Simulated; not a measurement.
{"formula": "Y2Rh2Cu15", "space_group": "R-3m", "property": "plasma frequency and Fermi velocity", "method": {"name": "r²SCAN", "program": "The DFT code and BoltzTraP2 26.3.1", "known_error": "In our tests on 28 metals, its plasma frequencies missed the measured ones by 13% in the median and were mostly too high, most of all in the magnets Fe and FeSn, at 1.7 and 2.6 times the measured."}, "notes": ["BoltzTraP2 interpolated the bands from 4879 irreducible k-points. The sums over the Fermi surface are at 300 K, without spin–orbit coupling. The plasma frequency is Drude's, unscreened. All electrons are taken to have one mean free path λ, which isn't calculated. Correlations that make electrons heavier are left out."], "values": {"plasma_frequency_eV": 3.59, "rms_fermi_velocity_1e5_m_per_s": 3.87, "resistivity_times_mean_free_path_1e-16_ohm_m2": 16.7, "lowest_plasma_frequency_eV": 3.39, "highest_plasma_frequency_eV": 3.96, "resistivity_times_mean_free_path_along_best_axis_1e-16_ohm_m2": 14.7, "resistivity_times_mean_free_path_along_worst_axis_1e-16_ohm_m2": 18.0}, "structure": {"cell": {"a": 8.529, "c": 12.261}, "sites": [["Y", "6c", 0, 0, 0.3345], ["Rh", "6c", 0, 0, 0.1053], ["Cu", "9d", 0.5, 0, 0.5], ["Cu", "18f", 0.2923, 0, 0], ["Cu", "18h", 0.1651, 0.8349, 0.4842]], "relaxed_in": "r²SCAN", "starting_structure": "a calculated one from the Alexandria database"}, "ground_state": {"method": "r²SCAN", "program": "dft", "energy_above_hull_meV_per_atom": 37, "magnetic_order": "none"}, "notes_on_the_results": {"notes": ["The plasma frequency is 3.39 eV in the ab plane and 3.96 along c, with a root mean square of 3.59. On their own k-mesh, these sums have 0.45 states per eV and atom at the Fermi level.", "The resistivity times λ is 18.0 × 10⁻¹⁶ Ω m² in the ab plane and 14.7 along c, with a harmonic mean of 16.7."]}, "run_times": {"this_property": ["r²SCAN single point with band energies, 25 runs (19 atoms, 196 k-points): from 25 s (bands at 100 k-points) to 2.3 min (bands at 320 k-points) on 16 vCPUs, summing to 32 min.", "BoltzTraP2, band interpolation and Boltzmann transport, 5 runs (19 atoms, 8 bands): from 2 s (50 irreducible k-points) to 22 s (1,794 irreducible k-points) on 4 vCPUs (AMD EPYC), summing to 34 s.", "BoltzTraP2, band interpolation and Boltzmann transport (19 atoms, 8 bands, 4,879 irreducible k-points): 2.2 min on 32 vCPUs (AMD EPYC).", "Together these used 9.9 vCPU-hours."]}}